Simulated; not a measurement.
{"formula": "Sr2In2O5", "space_group": "Ima2", "property": "second-order optical susceptibility", "method": {"name": "r²SCAN perturbation theory to third order, for the electrons at low frequency with the ions held", "program": "The DFT code, with our own scripts for the figures over directions", "known_error": "In our tests on CdTe, ZnGeP₂, GaAs and ZnO, whose gaps in r²SCAN are under 1.5 eV, the largest entries were 1.2, 1.2, 1.35 and 3.2 times those measured with infrared light (ZnO's by Zu et al., arXiv:2304.14532), and a smaller entry was far rougher."}, "notes": ["The response has local fields but no excitons, and keeps r²SCAN's own gap, which is about 1.5 eV on its k-mesh, though a mesh can miss the band edges.", "d is half of χ⁽²⁾, in Voigt's notation with x, y and z along a, b and c. Symmetry, and Kleinman's at low frequency, gives the entries that aren't listed, and all change sign in the inverted crystal.", "A powder's d is Kurtz and Perry's root mean square over orientations, which ignores phase matching. The largest d is a size, without its sign.", "A direction in square brackets is a lattice vector's.", "The remaining notes are on the crystal's structure and ground state.", "The gap of an oxide of Zn, Cd, In or tetravalent Sn in r²SCAN is often half the real one."], "structure": {"cell": {"a": 15.86, "b": 6.066, "c": 5.836}, "sites": [["Sr", "8c", 0.107, 0.0251, 0], ["In", "4a", 0, 0, 0.4864], ["In", "4b", 0.25, 0.5634, 0.028], ["O", "4b", 0.25, 0.6177, 0.3858], ["O", "8c", 0.0162, 0.7441, 0.2403], ["O", "8c", 0.1385, 0.0781, 0.4435]], "relaxed_in": "r²SCAN", "starting_structure": "a measured one from the Crystallography Open Database"}, "values": {"powder_d_pm_per_V": 1.51, "largest_d_with_pump_and_harmonic_polarised_alike_pm_per_V": 2.52, "light_polarised_for_that_d": "along [102]", "d_pm_per_V": {"d31": -2.15, "d32": -0.55, "d33": -0.2}, "refractive_indices_for_light_polarised": {"along a": 1.99, "along b": 1.951, "along c": 1.953}, "miller_ratio_pm_per_V": 0.065}, "ground_state": {"method": "r²SCAN", "program": "dft", "energy_above_hull_meV_per_atom": 47, "magnetic_order": "none"}, "notes_on_the_results": {"notes": ["Miller's ratio is the powder's d over the cube of the mean linear susceptibility. The run bounds its own numerical error at 0.03 pm/V in an entry of d."]}, "run_times": {"this_property": ["r²SCAN DFPT Raman tensors and χ⁽²⁾ with their ground state (18 atoms, 4×4×4 k-mesh, 288-point k-mesh for the field's response in a reduced basis): 42 min on 16 vCPUs (AMD EPYC)."]}}